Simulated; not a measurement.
{"formula": "CePu3Br8", "space_group": "C2/m", "property": "Bader charges", "method": {"name": "r²SCAN+rVV10, with Bader's analysis of the density", "program": "our DFT code", "known_error": "In our tests on over 100 crystals, our DFT code's and VASP's mean charges of an element differed by 0.01 e in the median, and by about 0.3 e at most, in perchlorates, where our DFT code's match a calculation with all the electrons."}, "notes": ["A Bader charge is not an oxidation state: in a salt it's usually smaller, and in an alloy it also counts how the atoms share the space.", "Our own script averages the atoms' charges, and gives any maximum of the density on a bond between two like atoms of a non-metal or metalloid to those atoms.", "The values leave out spin–orbit coupling.", "The remaining notes are on the crystal's structure and ground state.", "r²SCAN leaves the 4f electron of trivalent Ce at the Fermi level, which can make an insulator a metal. A partly filled 4f shell has several states in r²SCAN, and a calculation can end in one that is up to 0.1 eV per atom above the lowest.", "A partly filled 5f shell has several states in r²SCAN, and a calculation can end in one that is up to 0.1 eV per atom above the lowest, with another gap and another ranking of the magnetic orders. In our tests, r²SCAN's volumes for metals with moments on plutonium ran from 6% too small to 10% too large.", "The ground state's moments on plutonium are the spins alone, without the orbital moments that spin–orbit coupling brings. The real moments on plutonium, and their order, may be quite different, and in many such metals they vanish.", "DFT can miss strong correlation in the 5f bands of plutonium, so the real states at the Fermi level may be quite different.", "Without a U, r²SCAN+rVV10 can turn an insulating oxide or halide with moments into a metal.", "r²SCAN+rVV10 can give a metal moments that are too large, or that the real one lacks, and can choose the wrong order."], "caution": "Some of these results are doubtful; see the notes after them.", "structure": {"cell": {"a": 15.878, "b": 7.611, "c": 8.567, "beta": 130.34}, "sites": [["Ce", "2a", 0, 0, 0], ["Pu", "2b", 0, 0.5, 0], ["Pu", "4e", 0.25, 0.25, 0], ["Br", "4i", 0.2473, 0, 0.2687], ["Br", "4i", 0.2558, 0, 0.7356], ["Br", "8j", 0.0054, 0.2522, 0.732]], "relaxed_in": "r²SCAN+rVV10", "starting_structure": "a calculated one from the Alexandria database"}, "values": {"mean_charges_e": null}, "ground_state": {"method": "r²SCAN+rVV10", "program": "our DFT code", "energy_above_hull_meV_per_atom": 65, "magnetic_order": "antiferromagnetic"}, "notes_on_the_results": {"notes": ["A run for this analysis departs from the ground state's: a moment differs by 2.32 μB. So one of the two isn't converged, or they are in different states. For that reason its figures, which follow, don't count as the crystal's values.", "Bader charges, in e, as each element's mean: Ce +1.61, Pu +1.40 and Br −0.73.", "The atoms' regions have mean volumes, in Å³, of: Ce 23.8, Pu 24.8 and Br 36.8.", "The remaining notes are on the crystal's structure and ground state.", "Spin–orbit coupling takes the ground state's density of states at the Fermi level from 0.23 to 0.35 per eV per atom."]}, "run_times": {"this_property": ["Our DFT code, r²SCAN+rVV10 single point with Bader charges, with its SCF unconverged (24 atoms, 120 k-points, spin-polarised): 8.8 min on 16 vCPUs (Intel Xeon).", "Our DFT code, r²SCAN+rVV10 single point with Bader charges (24 atoms, 120 k-points, spin-polarised): 53 min on 32 vCPUs (Intel Xeon).", "Together these used 31 vCPU-hours."]}}